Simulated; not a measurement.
{"formula": "KNaTiF6", "space_group": "P312", "property": "spin–orbit splittings at the band edges", "method": {"name": "r²SCAN with spin–orbit coupling", "program": "our DFT code", "known_error": "In our tests on 11 semiconductors with no atom heavier than tellurium, r²SCAN's split-off energies were typically 5% under the measured ones (in Carrier and Wei, arXiv:cond-mat/0403409), while its gaps are usually too narrow, and its spin splittings have had only one test against measurement (Sakano et al., arXiv:1205.3005)."}, "notes": ["The bands, and so the gap, were made self-consistent with spin–orbit coupling, with no atom moved.", "Coordinates of k are in the reciprocal axes of the conventional cell.", "The remaining notes are on the crystal's structure and ground state.", "The gap of a halide in r²SCAN is typically 25 to 35% too narrow, by our tests."], "values": {"r²SCAN_gap_without_the_coupling_eV": 5.63, "r²SCAN_gap_with_the_coupling_eV": 5.63, "valence_top_at": "near k = (0.42, 0, 0)", "conduction_bottom_at": "Γ", "valence_spin_splitting_meV": 5, "valence_spin_splitting_coefficient_α_eV_Å": "under 0.05", "conduction_spin_splitting_meV": 0, "conduction_spin_splitting_coefficient_α_eV_Å": "under 0.05"}, "structure": {"cell": {"a": 5.631, "c": 5.375}, "sites": [["K", "1a", 0, 0, 0], ["Na", "1d", "1/3", "2/3", 0.5], ["Ti", "1f", "2/3", "1/3", 0.5], ["F", "6l", 0.3998, 0.0522, 0.6981]], "relaxed_in": "r²SCAN", "starting_structure": "a calculated one from the Alexandria database"}, "ground_state": {"method": "r²SCAN", "program": "our DFT code", "energy_above_hull_meV_per_atom": 17, "magnetic_order": "none"}, "repeats": [{"of": "a study of the band edges with spin–orbit coupling", "report": ["VASP calculated the crystal again in r²SCAN with spin–orbit coupling, self-consistently and with no atom moved. VASP's levels were taken at the k-points of our DFT code's edges. The bands without the coupling are our DFT code's, and so is the finding of which levels have opposed spins.", "Band gap with the coupling: 5.62 eV, indirect, from a point near k = (0.42, 0, 0) to Γ. At the valence edge's k-point the direct gap is only 24 meV wider. Here k is in the reciprocal axes of the conventional cell.", "Without the coupling, the conduction edge at Γ has three levels within 77 meV. With it, the second pair of levels there lies 68 meV higher than the first, and the third 96 meV higher. The closest fit to one threefold level has a split-off energy of 37 meV, with the reverse of the coupling's sign in p orbitals. That doesn't count as a value, since unrelated levels can fit so small an energy by chance.", "Without the coupling, the valence edge isn't a threefold level that lies clear of the other bands, so it gets no split-off energy.", "Spins at the valence edge: the band's two branches lie 4.3 meV apart. The edge lies 0.107 Å⁻¹ from M, where time reversal makes them meet, and under 1 meV higher than the band there. Near M they have no splitting that is linear in k, or one with a coefficient under 0.05 eV Å. The fit gives about 0.012, which is too small for this tool to resolve.", "Spins at the conduction edge: the band's two branches lie within 1 meV of each other. Near Γ they have no splitting that is linear in k, or one with a coefficient under 0.05 eV Å."]}], "notes_on_the_results": {"notes": ["Without the coupling, the conduction edge at Γ has three levels within 77 meV. With it, the second pair of levels there lies 68 meV higher than the first, and the third 96 meV higher. The closest fit to one threefold level has a split-off energy of 37 meV, with the reverse of the coupling's sign in p orbitals. That doesn't count as a value, since unrelated levels can fit so small an energy by chance.", "Without the coupling, the valence edge isn't a threefold level that lies clear of the other bands, so it gets no split-off energy.", "Spins at the valence edge: the band's two branches lie 4.6 meV apart. The edge lies 0.107 Å⁻¹ from M, where time reversal makes them meet, and under 1 meV higher than the band there. Near M they have no splitting that is linear in k, or one with a coefficient under 0.05 eV Å. The fit gives about 0.022, which is too small to be resolved here.", "Spins at the conduction edge: the band's two branches lie within 1 meV of each other. Near Γ they have no splitting that is linear in k, or one with a coefficient under 0.05 eV Å."]}, "run_times": {"this_property": ["Our DFT code, r²SCAN+SOC single point with band energies (9 atoms, 80 k-points, with a search for the band edges over many further k-points): 10 s on 16 vCPUs (Intel Xeon)."]}}